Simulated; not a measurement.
{"formula": "ZnMn2GeO6", "space_group": "R3", "property": "surface energy and band edges", "of": {"face": "(1 0 -1 4)", "terminations": ["O, with 2 O at 0.69 Å beneath it as cut", "O, with O at 0.61 Å and O at 0.69 Å beneath it as cut"]}, "method": {"name": "r²SCAN+U (U = 1.7 eV on Mn) on a slab", "program": "dft"}, "notes": ["The cut breaks 10.7 Mn–O (1.92 to 2.24 Å), 8.1 Zn–O (1.98 to 2.37 Å) and 2.7 Ge–O (1.95 Å) bonds per nm², for the two new faces together.", "The slab's two sides differ, so its energy and stress are their means, and any pair of numbers is in the order of the terminations.", "With a U, the d or f electrons at a face may have several states, and no other was sought.", "The slab is bare and stoichiometric. A learned potential (PET-OMat) chose its cut.", "The remaining notes are on the crystal's structure and ground state.", "In our tests on oxides, the gap in r²SCAN with a U missed measured ones by 0.5 eV on average, and was about as often too wide as too narrow.", "r²SCAN+U can choose the wrong magnetic order, or give one to a crystal that really has none."], "caution": "Some of these results are doubtful; see the notes after them.", "structure": {"cell": {"a": 5.006, "c": 14.034}, "sites": [["Zn", "3a", 0, 0, 0], ["Mn", "3a", 0, 0, 0.2114], ["Mn", "3a", 0, 0, 0.7312], ["Ge", "3a", 0, 0, 0.5273], ["O", "9b", 0.0116, 0.3789, 0.7954], ["O", "9b", 0.043, 0.6917, 0.2806]], "relaxed_in": "r²SCAN+U (U = 1.7 eV on Mn)", "starting_structure": "a calculated one from the Alexandria database", "slab": {"atoms": 60, "thickness_A": 16.4, "surface_cell": {"a": 5.01, "b": 7.44, "gamma": 90.0}}}, "values": {"mean_surface_energy_J_per_m2": null, "ionisation_energy_eV": null, "electron_affinity_eV": null}, "ground_state": {"method": "r²SCAN+U", "program": "dft", "energy_above_hull_meV_per_atom": 43, "magnetic_order": "ferromagnetic"}, "notes_on_the_results": {"notes": ["As cut, the slab has an electric field inside, from a polar cut or from charge that passes between its sides, and it wasn't relaxed. Another termination of this face needn't have one. Such a field tilts a slab's levels, and makes its energy depend on its thickness. So its figures are unreliable, and none is given as a value.", "The remaining notes are on the crystal's structure and ground state.", "The gap depends on the magnetic order: on the k-points of the final runs in r²SCAN+U, an order with opposed spins at +0.6 meV per Mn has a gap about 0.4 eV wider than the given order's."], "on_the_method": {"known_error": "None applies, since it gives no value."}}, "run_times": {"this_property": ["The learned potential PET-OMat, first guess at the structure, which DFT may not use (10 atoms): 8 s on 4 vCPUs (Intel Xeon).", "The learned potential PET-OMat, screening and relaxations of candidate slabs, 3 runs (at most 96 atoms): from 73 s (1 face) to 6.8 min (14 faces) on 16 vCPUs (AMD EPYC), summing to 11 min.", "r²SCAN+U single point, 14 runs (spin-polarised): from 11 s (20 atoms, 54 k-points) to 11 min (90 atoms, 55 k-points, cell with vacuum) on 16 vCPUs, summing to 39 min.", "r²SCAN+U single point, 3 runs (10 atoms, spin-polarised): from 36 s (96 k-points) to 45 s (108 k-points) on 4 vCPUs (Intel Xeon), summing to 2.0 min.", "r²SCAN+U single point, 2 runs (120 atoms, 48 k-points, spin-polarised, cell with vacuum): 16 to 22 min each on 32 vCPUs (Intel Xeon).", "r²SCAN+U relaxation in a fixed cell, 3 runs (spin-polarised, cell with vacuum): from 2.1 min (80 atoms, 6 k-points, 8 steps) to 13 min (120 atoms, 20 k-points, 8 steps) on 16 vCPUs (AMD EPYC), summing to 18 min.", "r²SCAN+U single point with band energies (120 atoms, 48 k-points, bands at 17 k-points, spin-polarised, cell with vacuum): 7.6 min on 32 vCPUs (AMD EPYC).", "r²SCAN+U single point with band energies (10 atoms, 4×4×4 k-mesh, bands at 1 k-point, spin-polarised): 13 s on 4 vCPUs (Intel Xeon).", "HSE06 single point with band energies (10 atoms, 4×4×4 k-mesh, bands at 2 k-points, spin-polarised): 30 s on 16 vCPUs (AMD EPYC).", "HSE06 single point (80 atoms, 6 k-points, spin-polarised, cell with vacuum): 11 min on 16 vCPUs (AMD EPYC).", "Together these used 45 vCPU-hours.", "These runs were for 4 cuts of its faces together."]}}